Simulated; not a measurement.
{"title": "A matched pair for the selective deposition of HfO₂: Hf(NMe₂)₄, with SiMe(NMe₂)₃ as the inhibitor, on W(110) and on Si₃N₄", "precursor": "Hf(NMe₂)₄ [tetrakis(dimethylamido)hafnium]", "inhibitor": "SiMe(NMe₂)₃ [tris(dimethylamino)(methyl)silane]", "series": ["Selective deposition: Hf(NMe₂)₄ [tetrakis(dimethylamido)hafnium], after each inhibitor, on two surfaces. The first is bare W(110), and the second is amorphous Si₃N₄ with 4.3 NH₂ and 4.3 NH per nm²"], "method": "Plane-wave PAW DFT, on periodic slabs. Learned potentials quenched any glass and proposed the poses and paths, and r²SCAN+rVV10 refined the lowest, so it gives the structures, bond lengths and charges. The other functionals' energies are single points on those structures, with hybrids only where the slab has a gap. A lower pose or path may exist, and only a few sorts of first reaction were searched. On a layer those were up to three sorts at what is left of the surface, and one attack on the inhibitor.", "known_errors": "Such calculations failed our test of whether they predict a measured selectivity. A kinetic rule, which we fixed beforehand, turned their energies into a call of growth on one surface, on the other, or with no selectivity. It was right for 22 of 50 published cases (44%), where always saying “no selectivity” is right for 25. Of the 25 selective cases it got 6 and had 3 backwards, and it called 9 of the other 25 selective. Where all the functionals agreed it was right for 19 of 38. On 24 further cases it got 11, as does that same guess. This tests the slabs, the energies and that rule together, and says nothing of any one energy's accuracy. The simpler comparisons of rates that are given here weren't tested themselves, and neither they nor the methods' agreement should be read as a forecast of whether or where a film grows. Each surface is one small, ideal patch, which is taken to stay as it is. A rate is that of the most reactive site that was found, however scarce, so a face with few such sites can seem as reactive as one with many. Steps, grain boundaries, dirt, later reactions, the precursor's decomposition in the gas and the growth of nuclei are left out, so a ratio of first steps' rates isn't a film's selectivity. This method's transition states missed our check against measurements: r²SCAN+rVV10 put 18 of 19, mostly of small molecules on silicon and metals, lower against the gas than experiments do, and was off by 0.38 eV on average (76% of their mean size, or 3.7 decades in a rate at 250 °C), and rev-vdW-DF2 by 0.30 eV (59%). A second check judged r²SCAN+rVV10's mean errors by pass marks that we fixed beforehand. Its measurements are mostly of small molecules, and its desorptions mostly of weakly bound ones, near 200 K. The 55 free-energy barriers to desorption from metals were 22% off, mostly too high, which passes, but is no better than guessing one value for all (rev-vdW-DF2 was 30% off, mostly too low, and misses). Without Au and Ag r²SCAN+rVV10's error is 32%, which would miss. The 31 on bare oxides and graphite were 18% off, which passes (rev-vdW-DF2 was 29% off, and misses). The 20 prefactors of desorption were 1.5 decades off, mostly too high, which only just passes, but is no better than guessing one value for all. The 16 free-energy barriers to a first reaction on metals were 26% off, mostly too low, which misses (rev-vdW-DF2 was 26% off, mostly too low, and misses). The 14 free-energy barriers to a layer's decomposition on metals were 51% off, mostly too high, which misses, and is no better than guessing one value for all (rev-vdW-DF2 was 50% off, and misses). The worst was four times too high, in a perfect layer that left its fragments no free site, and 3 more layers gave no value. The 10 chances that a precursor reacts at a collision were 4.2 decades off, too high in 8, which misses, and is no better than guessing one value for all (rev-vdW-DF2 was 4.0 decades off, too high in 8, and misses). About half of those references are our estimates from the dose that saturates a face, whereas the calculation is for its best site. The 12 chances that H₂ or CH₄ reacts at a collision with a metal were 1.6 decades off, too high in 12, which passes (rev-vdW-DF2 was 1.0 decades off, too high in 10, and passes). The 43 full layers' densities were 27% off, which misses. On metals the outcome was right for 42 of 43 molecules that react on heating, and 18 of 27 that leave whole, which misses. Another 5 of its slowest cases hadn't ended. No rate was checked for a precursor of Mo, Ru or Hf, on a native oxide, or for any precursor on a layer. The Si₃N₄ slab isn't in its lowest form. The values here count from the slab as it was prepared, unless they say otherwise.", "definitions": "Energies are electronic ones, in eV, with no zero-point term. A binding energy, a top and a reaction energy count from the surface and the molecule apart, and are negative where they lie lower. A reaction's top is its highest saddle, or what stands in for one, and its products may lie higher still. Its barrier is that top above the whole molecule's bound state, as it's given. No barrier was searched between that state and the gas or a path's start, so the desorption barrier is taken as the binding's size. A reaction's values are those of the site where its path was followed, and its product may lie lower at another. A table of the fastest reaction's rates takes each method's own fastest at each temperature. But on a layer each reaction's way in from the gas was followed too, and gives the top where it's the harder step. A layer's loss counts from the intact layer, with any co-reactant apart. It's that of one of the better-held molecules, so a weaker one may go sooner, and the last ones later. A method that has no value for it is given r²SCAN+rVV10's in the fates. Those and the uptakes are a freshly dosed layer's, before any co-reactant. A star marks what is bound to the surface, and ·H a molecule or ligand that has taken up a hydrogen.", "rates": {"about": "Rates are by transition-state theory, from each named method's energies on r²SCAN+rVV10's structures, with a value for each temperature. The spread is the range of the methods' logarithms. rev-vdW-DF2 and optB88-vdW are close kin, so their agreement shows little. Gases are ideal, with their translation, rigid rotation, symmetry number and spin. Calculated vibrations are r²SCAN+rVV10's harmonic ones, of the whole molecule and of the surface's light atoms that it engages. A small imaginary one counts as real, and any under 50 cm⁻¹ is raised to that. Estimated vibrations come from a rule of ours, which turns a gas's rigid motions into soft vibrations and is fitted to calculated ones, so their prefactors are only typical ones. On 919 calculated states, most of them outside that fit, it misses the free energy's thermal part by 12% on average (about 13-fold in a rate at 280 °C), and by far more with bulky ligands, so it's shifted to match a like calculated state where there is one. For a bulky precursor that is bonded or reacting on an insulator's layer, that shift instead comes from fits of ours to how tightly its structure is held, made on about 4,000 calculated states. With each face left out in turn, they miss those states' thermal part by 5% on average (about threefold in a rate at 250 °C). They're less sure in the most crowded states, and at a top that is no saddle. On a conductor's layer the same fits are used, and are less sure, since they were made on insulators. They're corrected there by half of their mean miss on the clean face, for that precursor or else for others. Every site is taken to cover 0.2 nm², to match the calculated one, to ignore its neighbours and to trap each molecule that strikes it while it's empty. Desorption follows from that by detailed balance. “At once” marks a constant over kT/h, about 10¹³ s⁻¹, where this theory fails and no spread is given. A reaction's rate is how fast an unreacted site is converted for good, if that were its only reaction. A product can fall back until its by-product leaves, or until a further step uses it up, which is assumed to take a second. Only the time that a site spends unreacted is counted, so a rate can exceed that step's. An H atom that splits off an arriving molecule on a metal is assumed not to return. The rate includes the wait for a molecule, so it can't exceed the collisions, and methods that all reach that limit may still differ on the barrier. Tunnelling, other conformers and a weakly bound molecule's free gliding are left out, so the spread isn't the whole error. These are single steps on an ideal face, and not rates of growth.", "celsius": [150, 250, 350], "pressures_Pa": {"precursor": 10, "inhibitor": 100}}, "surfaces": {"W(110)": {"is": "bare W(110)", "work_function_eV": {"r²SCAN+rVV10": 4.99}}, "Si₃N₄": {"is": "amorphous Si₃N₄ with 4.3 NH₂ and 4.3 NH per nm²", "note": "This is one patch of 1.2 nm² of one glass, whose sites differ from each other and from other patches'. Its top has tetrahedra that share an edge, which may be unusually reactive.", "slab's_band_edges_from_the_vacuum_eV": {"r²SCAN+rVV10": {"highest_filled": -4.53, "lowest_empty": -0.76}, "HSE06-D3(BJ)": {"highest_filled": -5.15, "lowest_empty": -0.75}}}}, "precursor_on_the_clean_surfaces": {"W(110)": {"cell": "1.13 nm², 64 atoms before the gas, 3×3 k-points and 510 eV", "whole_molecule": {"held_by": "3 bonds between its Hf and the face's W and 3 bonds between its N and the face's W", "shortest_distances_Å": {"its Hf to the face's W": 2.97, "its N to the face's W": 2.3}, "its_most_stretched_bond": "Hf–N, by 7%", "bader_charge_of_the_bound_molecule_e": -0.37, "binding_energy_eV": {"r²SCAN+rVV10": -4.02, "rev-vdW-DF2": -3.41, "optB88-vdW": -3.36, "spread": "0.66 eV (16%)"}, "vibrations": "calculated", "desorption": {"log10_prefactor_per_second_at_250_C": 23.8, "log10_rate_constant_per_second": {"r²SCAN+rVV10": [-23.7, -14.6, -8.5], "rev-vdW-DF2": [-16.6, -8.8, -3.6], "optB88-vdW": [-15.9, -8.3, -3.2], "spread": [7.8, 6.3, 5.3]}}}, "fastest_reaction_by_r²SCAN+rVV10_at_250_C": {"equation": "Hf(NMe₂)₄ → C₈H₂₃HfN₄* + H*, by C–H scission", "sort": "scission of one of its C–H bonds", "lengths_at_its_top_Å": {"C–H, parting": 1.48}, "bader_charge_of_the_gas's_atoms_at_its_end_e": -1.24, "barrier_eV": {"r²SCAN+rVV10": 0.4, "rev-vdW-DF2": 0.37, "optB88-vdW": 0.44, "spread": "0.07 eV (18%)"}, "top_eV": {"r²SCAN+rVV10": -3.62, "rev-vdW-DF2": -3.04, "optB88-vdW": -2.92, "spread": "0.70 eV (19%)"}, "reaction_energy_eV": {"r²SCAN+rVV10": -4.89, "rev-vdW-DF2": -4.13, "optB88-vdW": -3.96, "spread": "0.93 eV (19%)"}, "vibrations": "calculated", "log10_prefactor_per_second_at_250_C": 13.2}, "log10_rate_of_the_fastest_reaction_per_site_per_second": {"r²SCAN+rVV10": [4.1, 4.1, 4.0], "rev-vdW-DF2": [4.1, 4.1, 4.0], "optB88-vdW": [4.1, 4.1, 4.0], "spread": [0.0, 0.0, 0.0]}, "other_reactions": [{"equation": "Hf(NMe₂)₄ → Hf(NMe₂)₃* + NMe₂*", "doubts": ["Some of these results are doubtful; see the notes after them."], "r²SCAN+rVV10": {"top_eV": -3.58, "reaction_energy_eV": -4.24}, "notes_on_the_results": {"doubts": ["At 250 °C its product mostly falls back.", "One of its bonds parts where no saddle was located, so its saddle is that of another stage."]}}]}, "Si₃N₄": {"cell": "1.16 nm², 105 atoms before the gas, 1×1 k-points and 510 eV", "doubts": ["Some of these results are doubtful; see the notes after them."], "whole_molecule": {"held_by": "1 bond between its N and the face's Si and 2 bonds between its Hf and the face's N", "shortest_distances_Å": {"its N to the face's Si": 1.94, "its Hf to the face's N": 2.43}, "its_most_stretched_bond": "Hf–N, by 20%", "bader_charge_of_the_bound_molecule_e": -0.08, "binding_energy_eV": {"r²SCAN+rVV10": -1.25, "rev-vdW-DF2": -0.98, "optB88-vdW": -1.29, "HSE06-D3(BJ)": -1.34, "ωB97M-V": -1.46, "spread": "0.48 eV (38%)"}, "vibrations": "calculated", "desorption": {"log10_prefactor_per_second_at_250_C": 23.6, "log10_rate_constant_per_second": {"r²SCAN+rVV10": [10.5, 13.0, "at once"], "rev-vdW-DF2": ["at once", "at once", "at once"], "optB88-vdW": [9.9, 12.6, "at once"], "HSE06-D3(BJ)": [9.3, 12.1, "at once"], "ωB97M-V": [7.9, 10.9, 13.0]}}}, "fastest_reaction_by_r²SCAN+rVV10_at_250_C": {"equation": "N–H* + Hf(NMe₂)₄ → N–Hf(NMe₂)₃* + HNMe₂", "doubts": ["Some of these results are doubtful; see the notes after them."], "sort": "exchange of its NMe₂ with the face's N–H", "lengths_at_its_top_Å": {"N–H, parting": 1.32, "H–N, forming": 1.27, "Hf–N, forming": 2.56}, "barrier_eV": {"r²SCAN+rVV10": 0.34, "rev-vdW-DF2": 0.35, "optB88-vdW": 0.35, "HSE06-D3(BJ)": 0.41, "ωB97M-V": 0.47, "spread": "0.13 eV (38%)"}, "top_eV": {"r²SCAN+rVV10": -0.91, "rev-vdW-DF2": -0.63, "optB88-vdW": -0.94, "HSE06-D3(BJ)": -0.93, "ωB97M-V": -0.99, "spread": "0.36 eV (40%)"}, "reaction_energy_with_the_by_product_in_the_gas_eV": {"r²SCAN+rVV10": -0.33, "rev-vdW-DF2": -0.21, "optB88-vdW": -0.4, "HSE06-D3(BJ)": -0.52, "ωB97M-V": -0.39, "spread": "0.31 eV (94%)"}, "the_same_with_the_product_settled_to_a_lower_form_which_the_rates_do_not_use_eV": {"r²SCAN+rVV10": -1.11, "rev-vdW-DF2": -0.92, "optB88-vdW": -1.14, "HSE06-D3(BJ)": -1.28, "ωB97M-V": -1.27, "spread": "0.36 eV (32%)"}, "desorption_barrier_of_the_by_product_eV": {"r²SCAN+rVV10": 0.65, "rev-vdW-DF2": 0.51, "optB88-vdW": 0.64, "HSE06-D3(BJ)": 0.53, "ωB97M-V": 0.73, "spread": "0.22 eV (34%)"}, "vibrations": "calculated", "log10_prefactor_per_second_at_250_C": 13.1, "notes_on_the_results": {"doubts": ["A neighbouring proton served, and at the path's end its group hasn't got the reacting group's own in return.", "On its path the molecule comes near its periodic image, so the values include that contact."]}}, "log10_rate_of_the_fastest_reaction_per_site_per_second": {"r²SCAN+rVV10": [3.3, 1.8, 0.5], "rev-vdW-DF2": [0.6, -0.8, -1.7], "optB88-vdW": [3.8, 2.1, 0.8], "HSE06-D3(BJ)": [3.8, 2.1, 0.7], "ωB97M-V": [3.9, 2.6, 1.1], "spread": [3.3, 3.4, 2.8]}, "other_reactions": [{"equation": "Hf(NMe₂)₄ → HfC₈H₂₄N₄*, with new covalent bonds, with further changes of bonds", "doubts": ["Some of these results are doubtful; see the notes after them."], "r²SCAN+rVV10": {"top_eV": 0.07, "reaction_energy_eV": -2.14}, "notes_on_the_results": {"doubts": ["Bonds other than its own changed too, and the energies include that.", "Its reaction energy is that of a lower form of the product, to which no way was calculated."]}}], "notes_on_the_results": {"doubts": ["The bound molecule has a bond far longer than in the gas (Hf–N, by 20%), so it's only loosely called whole."]}}}, "inhibitor_on_the_clean_surfaces": {"W(110)": {"cell": "1.13 nm², 64 atoms before the gas, 3×3 k-points and 510 eV", "whole_molecule": {"held_by": "3 bonds between its N and the face's W", "shortest_distances_Å": {"its N to the face's W": 2.3}, "its_most_stretched_bond": "Si–N, by 8%", "bader_charge_of_the_bound_molecule_e": -0.33, "binding_energy_eV": {"r²SCAN+rVV10": -1.98, "rev-vdW-DF2": -1.6, "optB88-vdW": -1.55, "spread": "0.43 eV (22%)"}, "vibrations": "calculated", "desorption": {"log10_prefactor_per_second_at_250_C": 21.8, "log10_rate_constant_per_second": {"r²SCAN+rVV10": [-0.9, 3.4, 6.4], "rev-vdW-DF2": [3.6, 7.1, 9.4], "optB88-vdW": [4.3, 7.6, 9.9], "spread": [5.2, 4.2, 3.5]}}}, "fastest_reaction_by_r²SCAN+rVV10_at_250_C": {"equation": "SiMe(NMe₂)₃ → SiMe(NMe₂)₂* + NMe₂*", "doubts": ["Some of these results are doubtful; see the notes after them."], "sort": "scission of its Si–NMe₂ bond", "lengths_at_its_top_Å": {"Si–N, parting": 2.11}, "bader_charge_of_the_gas's_atoms_at_its_end_e": -1.01, "barrier_eV": {"r²SCAN+rVV10": 0.05, "rev-vdW-DF2": 0.05, "optB88-vdW": 0.11, "spread": "0.06 eV"}, "top_eV": {"r²SCAN+rVV10": -1.93, "rev-vdW-DF2": -1.56, "optB88-vdW": -1.43, "spread": "0.50 eV (26%)"}, "reaction_energy_eV": {"r²SCAN+rVV10": -3.87, "rev-vdW-DF2": -3.42, "optB88-vdW": -3.35, "spread": "0.52 eV (13%)"}, "vibrations": "calculated", "log10_prefactor_per_second_at_250_C": 12.4, "notes_on_the_results": {"doubts": ["Its reaction energy is that of a lower form of the product, to which no way was calculated."]}}, "log10_rate_of_the_fastest_reaction_per_site_per_second": {"r²SCAN+rVV10": [5.3, 5.2, 5.2], "rev-vdW-DF2": [5.3, 5.2, 5.2], "optB88-vdW": [5.3, 5.2, 5.2], "spread": [0.0, 0.0, 0.0]}, "other_reactions": [{"equation": "SiMe(NMe₂)₃ → C₇H₂₀N₃Si* + H*, by C–H scission", "doubts": ["Some of these results are doubtful; see the notes after them."], "r²SCAN+rVV10": {"top_eV": -1.53, "reaction_energy_eV": -2.82}, "notes_on_the_results": {"doubts": ["Another proposed path, which might be lower, came to nothing in DFT.", "Its reaction energy is that of a lower form of the product, to which no way was calculated."]}}]}, "Si₃N₄": {"cell": "1.16 nm², 105 atoms before the gas, 1×1 k-points and 510 eV", "whole_molecule": {"held_by": "1 hydrogen bond between its N and the face's H", "shortest_distances_Å": {"its N to the face's H": 2.19}, "bader_charge_of_the_bound_molecule_e": 0.0, "binding_energy_eV": {"r²SCAN+rVV10": -0.81, "rev-vdW-DF2": -0.7, "optB88-vdW": -0.95, "HSE06-D3(BJ)": -0.88, "ωB97M-V": -0.88, "spread": "0.25 eV (31%)"}, "vibrations": "calculated", "desorption": {"log10_prefactor_per_second_at_250_C": 18.4, "log10_rate_constant_per_second": {"r²SCAN+rVV10": [10.1, 11.7, 12.8], "rev-vdW-DF2": [11.4, 12.8, "at once"], "optB88-vdW": [8.4, 10.4, 11.6], "HSE06-D3(BJ)": [9.2, 11.0, 12.2], "ωB97M-V": [9.2, 11.0, 12.2], "spread": [3.0, 2.4, null]}}}, "fastest_reaction_by_r²SCAN+rVV10_at_250_C": {"equation": "N–H* + SiMe(NMe₂)₃ → N–SiMe(NMe₂)₂* + HNMe₂", "sort": "exchange of its NMe₂ with the face's N–H", "lengths_at_its_top_Å": {"N–H, parting": 1.76, "H–N, forming": 1.05, "Si–N, forming": 2.56}, "barrier_eV": {"r²SCAN+rVV10": 1.56, "rev-vdW-DF2": 1.48, "optB88-vdW": 1.51, "HSE06-D3(BJ)": 1.56, "ωB97M-V": 1.58, "spread": "0.10 eV (6%)"}, "top_eV": {"r²SCAN+rVV10": 0.75, "rev-vdW-DF2": 0.78, "optB88-vdW": 0.56, "HSE06-D3(BJ)": 0.68, "ωB97M-V": 0.7, "spread": "0.22 eV (29%)"}, "reaction_energy_with_the_by_product_in_the_gas_eV": {"r²SCAN+rVV10": -0.58, "rev-vdW-DF2": -0.49, "optB88-vdW": -0.66, "HSE06-D3(BJ)": -0.73, "ωB97M-V": -0.64, "spread": "0.24 eV (41%)"}, "desorption_barrier_of_the_by_product_eV": {"r²SCAN+rVV10": 0.48, "rev-vdW-DF2": 0.43, "optB88-vdW": 0.55, "HSE06-D3(BJ)": 0.49, "ωB97M-V": 0.5, "spread": "0.12 eV (25%)"}, "vibrations": "calculated", "log10_prefactor_per_second_at_250_C": 10.7}, "log10_rate_of_the_fastest_reaction_per_site_per_second": {"r²SCAN+rVV10": [-12.8, -10.9, -9.5], "rev-vdW-DF2": [-13.1, -11.1, -9.8], "optB88-vdW": [-10.4, -9.0, -7.9], "HSE06-D3(BJ)": [-11.9, -10.2, -8.9], "ωB97M-V": [-12.1, -10.3, -9.1], "spread": [2.7, 2.1, 1.9]}}}, "inhibitor_layers": {"W(110)": {"form": "a layer of SiC₅H₁₅N₂ and C₂H₆N from SiMe(NMe₂)₃, held by Si–W and N–W bonds (SiMe(NMe₂)₃ → SiC₅H₁₅N₂* + C₂H₆N*)", "molecules_in_the_cell": 2, "molecules_per_nm2": 1.3, "height_Å": 4.7, "bonds_to_the_face_of_its_largest_fragment": {"Si–W": {"for_each_molecule": 1.5, "mean_Å": 2.61}, "N–W": {"for_each_molecule": 2.0, "mean_Å": 2.32}}, "share_of_the_face_hidden_from_above": 0.91, "widest_opening_from_above_Å": 1.6, "widest_opening_with_one_missing_Å": 6.8, "energy_of_adding_the_first_eV": {"r²SCAN+rVV10": -3.89, "rev-vdW-DF2": -3.51, "optB88-vdW": -3.45, "spread": "0.44 eV (11%)"}, "loss_by_heat": {"equation": "C₅H₁₅N₂Si* → CH₃* + C₄H₁₂N₂Si*", "doubts": ["Some of these results are doubtful; see the notes after them."], "top_eV": {"r²SCAN+rVV10": 1.2, "rev-vdW-DF2": 1.13, "optB88-vdW": 1.16, "spread": "0.07 eV (6%)"}, "reaction_energy_eV": {"r²SCAN+rVV10": 1.14, "rev-vdW-DF2": 1.05, "optB88-vdW": 1.06, "spread": "0.09 eV (8%)"}, "vibrations": "calculated and estimated", "log10_rate_of_crossing_its_top_per_molecule_per_second": {"r²SCAN+rVV10": [-1.1, 1.6, 3.4], "rev-vdW-DF2": [-0.2, 2.3, 4.0], "optB88-vdW": [-0.5, 2.0, 3.8], "spread": [0.9, 0.7, 0.6]}, "notes_on_the_results": {"doubts": ["By r²SCAN+rVV10 at 250 °C its product mostly falls back, so its rate of crossing is an upper limit on its decomposing by this path.", "A stretch of its way has no located saddle, and a higher one may lie there.", "In C₅H₁₅N₂Si* → CH₃* + C₄H₁₂N₂Si* nothing was followed to the gas. Its products lie where the path ended, which may be far above their lowest places. So the molecule may decompose nearly as fast as it crosses that top.", "Its molecules also rest on the face by a fully bonded N, O or S. Scissions at that atom weren't searched, so the layer may go far sooner than this."]}}}, "Si₃N₄": {"no_layer": "No layer was built, since by r²SCAN+rVV10 the whole molecule leaves within a second even at 100 °C, and no reaction that was found would leave a lasting product within an hour at 1 kPa and up to 400 °C."}}, "precursor_on_a_full_layer": {"W(110)": {"note": "These take the layer as given, though r²SCAN+rVV10 doesn't show it to stay at 250 or 350 °C.", "cell": "1.48 nm², with 148 atoms in the slab and its layer, 2×2 k-points and a cutoff of 510 eV", "doubts": ["Some of these results are doubtful; see the notes after them."], "whole_molecule": {"held_by": "no bond or hydrogen bond, going by distances", "shortest_distances_Å": {"its H to an inhibitor's H": 2.22}, "height_of_its_Hf_above_the_undisturbed_layer's_highest_heavy_atom_Å": 3.5, "bader_charge_of_the_bound_molecule_e": 0.0, "binding_energy_eV": {"r²SCAN+rVV10": -0.93, "rev-vdW-DF2": -0.8, "optB88-vdW": -1.08, "spread": "0.28 eV (30%)"}, "vibrations": "estimated", "desorption": {"log10_prefactor_per_second_at_250_C": 19.1, "log10_rate_constant_per_second": {"r²SCAN+rVV10": [9.3, 11.2, 12.5], "rev-vdW-DF2": [10.9, 12.5, "at once"], "optB88-vdW": [7.5, 9.8, 11.3], "spread": [3.4, 2.7, null]}}}, "fastest_reaction_by_r²SCAN+rVV10_at_250_C": {"equation": "Hf(NMe₂)₄ → C₈H₂₃HfN₄* + H*, by C–H scission", "doubts": ["Some of these results are doubtful; see the notes after them."], "sort": "scission of one of its C–H bonds", "lengths_at_its_top_Å": {"C–H, parting": 1.81}, "barrier_eV": {"r²SCAN+rVV10": 1.8, "rev-vdW-DF2": 1.86, "optB88-vdW": 1.94, "spread": "0.14 eV (8%)"}, "top_eV": {"r²SCAN+rVV10": 0.87, "rev-vdW-DF2": 1.07, "optB88-vdW": 0.86, "spread": "0.21 eV (24%)"}, "reaction_energy_eV": {"r²SCAN+rVV10": 0.04, "rev-vdW-DF2": 0.31, "optB88-vdW": 0.06, "spread": "0.27 eV"}, "vibrations": "estimated", "log10_prefactor_per_second_at_250_C": 11.5, "notes_on_the_results": {"doubts": ["By r²SCAN+rVV10 at 250 °C its H could return within a second, so its rate holds only if that H is carried off.", "Its saddle wasn't followed down to the reactants and the products.", "Its product has a HfC₈H₂₃N₄ with no bond to the face or the layer. Whether that would stay wasn't calculated.", "The search moved inhibitors by up to 2.5 Å across the face, and the energies include that. No barrier to those moves was calculated, so the layer may block more than this shows."]}}, "log10_rate_of_the_fastest_reaction_per_site_per_second": {"r²SCAN+rVV10": [-12.8, -11.1, -9.9], "rev-vdW-DF2": [-15.2, -13.0, -11.5], "optB88-vdW": [-12.7, -11.0, -9.8], "spread": [2.5, 2.0, 1.7]}, "other_reactions": [{"equation": "Hf(NMe₂)₄ → Hf(NMe₂)₃* + NMe₂*", "doubts": ["Some of these results are doubtful; see the notes after them."], "r²SCAN+rVV10": {"top_eV": 1.84, "reaction_energy_eV": 1.18}, "notes_on_the_results": {"doubts": ["At 250 °C its product mostly falls back.", "The search moved inhibitors by up to 2.8 Å across the face, and the energies include that. No barrier to those moves was calculated, so the layer may block more than this shows."]}}], "notes_on_the_results": {"doubts": ["The search moved inhibitors by up to 2.6 Å across the face, and the energies include that. No barrier to those moves was calculated, so the layer may block more than this shows."]}}}, "precursor_on_a_layer_with_one_molecule_missing": {"W(110)": {"note": "These take the layer as given, though r²SCAN+rVV10 doesn't show it to stay at 250 or 350 °C.", "cell": "1.48 nm², with 116 atoms in the slab and its layer, 2×2 k-points and a cutoff of 510 eV", "not_searched": ["No further reaction was searched, since in the learned potential the precursor reacts freely with the face itself."], "whole_molecule": {"held_by": "bonding of its Hf to the face's W and bonding of its N to the face's W", "shortest_distances_Å": {"its Hf to the face's W": 2.92}, "height_of_its_Hf_above_the_undisturbed_layer's_highest_heavy_atom_Å": -1.1, "bader_charge_of_the_bound_molecule_e": -0.43, "binding_energy_eV": {"r²SCAN+rVV10": -2.25, "rev-vdW-DF2": -1.65, "optB88-vdW": -1.7, "spread": "0.60 eV (27%)"}, "vibrations": "estimated", "desorption": {"log10_prefactor_per_second_at_250_C": 25.0, "log10_rate_constant_per_second": {"r²SCAN+rVV10": [-1.0, 4.0, 7.3], "rev-vdW-DF2": [6.0, 9.7, 12.1], "optB88-vdW": [5.5, 9.3, 11.8], "spread": [7.0, 5.7, 4.8]}}}, "fastest_reaction_by_r²SCAN+rVV10_at_250_C": {"equation": "Hf(NMe₂)₄ → C₈H₂₃HfN₄* + H*, by C–H scission", "sort": "scission of one of its C–H bonds", "lengths_at_its_top_Å": {"C–H, parting": 1.45}, "barrier_eV": {"r²SCAN+rVV10": 0.37, "rev-vdW-DF2": 0.34, "optB88-vdW": 0.4, "spread": "0.06 eV (16%)"}, "top_eV": {"r²SCAN+rVV10": -1.88, "rev-vdW-DF2": -1.31, "optB88-vdW": -1.3, "spread": "0.58 eV (31%)"}, "reaction_energy_eV": {"r²SCAN+rVV10": -2.87, "rev-vdW-DF2": -2.19, "optB88-vdW": -2.21, "spread": "0.68 eV (24%)"}, "vibrations": "estimated", "log10_prefactor_per_second_at_250_C": 13.2}, "log10_rate_of_the_fastest_reaction_per_site_per_second": {"r²SCAN+rVV10": [4.1, 4.1, 4.0], "rev-vdW-DF2": [4.1, 4.0, 2.7], "optB88-vdW": [4.1, 4.0, 2.6], "spread": [0.0, 0.1, 1.4]}}}, "comparison": {"about": "These are calculated steps on ideal slabs, and no forecast of whether or where a film grows, even where the methods agree. A rule that we built on such steps called 22 of 50 published cases of selective deposition rightly (44%), where always saying “no selectivity” gets 25. What follows comes from the same states as the rates above. The precursor's uptake is how often an empty site gains it for at least a second. Where the bound molecule stays that long, every collision is assumed to count, less any that a calculated saddle before that state turns back. Otherwise it's the collisions times the chance of its likeliest reaction that leaves its central atom there. It has a range where a product can fall back or carry that atom off, or where the whole molecule, if it ignored its neighbours, would fill most sites but leaves within a second, as the further step that uses that state up takes a second or no time. Where r²SCAN+rVV10 has a by-product leave within that second, its calculated exit is the further step, and gives no range. By our own criterion the inhibitor stays where a lone molecule takes the layer's form within 100 s at 100 Pa, and then can't return to the gas within a second. A form that loses an H to a metal, or an acidic one to a bare metallic nitride's N or a metal's adsorbed O (whose hop to the metal is assumed), stays instead unless it's over 0.2 eV uphill in free energy, with that H adsorbed or gone as H₂ at 0.1 Pa, and always where we lack the H's energy. The layer is then taken to be complete, unless heat removes one of its molecules, or takes one over the top of a scission on a metal (other than a β hydrogen's), within a second, which may only thin it, and the precursor then has no rate. Nor has it where a form that wouldn't last crosses such a top, or loses one of two fragments other than H, sooner than it returns to the gas. Otherwise, where no form stays the surface is taken to be clean, though a few molecules may still break there, and where only another form does, whose layer wasn't calculated, the precursor has no rate. A layer is full by our own cut-off on what a further molecule gains, and a missing molecule's site is as it was before the inhibitor came. Further bonds, cross-links and reactions of a molecule's leftover ligands are left out, and only a few sorts of loss were searched. A form that has given off a by-product is assumed not to return, though on a hydroxylated oxide it might, by taking a neighbouring OH's proton.", "the_inhibitor's_fate": {"W(110)": {"note": "These leave out a possible way of decomposing, which wasn't searched.", "r²SCAN+rVV10": ["stays", "may decompose", "thins or decomposes"], "rev-vdW-DF2": ["stays", "thins or decomposes", "thins or decomposes"], "optB88-vdW": ["stays", "may decompose", "thins or decomposes"]}, "Si₃N₄": {"r²SCAN+rVV10": ["reacts too slowly to stay", "reacts too slowly to stay", "reacts too slowly to stay"], "rev-vdW-DF2": ["reacts too slowly to stay", "reacts too slowly to stay", "reacts too slowly to stay"], "optB88-vdW": ["reacts too slowly to stay", "reacts too slowly to stay", "reacts too slowly to stay"], "HSE06-D3(BJ)": ["reacts too slowly to stay", "reacts too slowly to stay", "reacts too slowly to stay"], "ωB97M-V": ["reacts too slowly to stay", "reacts too slowly to stay", "reacts too slowly to stay"]}}, "log10_of_the_precursor's_uptake_on_W(110)_over_that_on_Si₃N₄": {"without the inhibitor": {"r²SCAN+rVV10": [0.8, 2.3, 3.5], "rev-vdW-DF2": [3.5, 4.9, 5.8], "optB88-vdW": [0.3, 1.9, 3.3], "spread": [3.2, 3.0, 2.5]}}, "at_250_C": {"the inhibitor": "By r²SCAN+rVV10, on W(110) the inhibitor may decompose, and on Si₃N₄ it reacts too slowly to stay. On W(110) heat breaks up a better-held molecule of the layer in very roughly 10^-2 s (C₅H₁₅N₂Si* → CH₃* + C₄H₁₂N₂Si*, +1.1 eV), though its fragments lie so high, where its path ended, that they would nearly always rejoin. What that leaves can differ from the calculated gap.", "without the inhibitor": "By r²SCAN+rVV10, on W(110) the precursor binds by 4.0 eV and stays, and is assumed to be taken up at every collision, which is an upper limit, as any barrier on its way in is left out. On Si₃N₄ the precursor is taken up by reacting (N–H* + Hf(NMe₂)₄ → N–Hf(NMe₂)₃* + HNMe₂), at about 10^2 s⁻¹. Its calculated uptake is at least tenfold faster on W(110) by all 3 methods. It's over 1 s⁻¹ on both by r²SCAN+rVV10 and optB88-vdW."}}, "run_times": {"about": "Measured hours of all the calculations that this pair draws on, most of which other records share. A card is a GPU.", "programs": ["dft", "dft", "PET-MAD-S 1.6.0", "simple-dftd3 1.7"], "r²SCAN+rVV10": {"core_hours": 1075.42}, "rev-vdW-DF2": {"core_hours": 137.11}, "optB88-vdW": {"core_hours": 136.92}, "HSE06-D3(BJ)": {"core_hours": 4.74, "card_hours": 0.05}, "ωB97M-V": {"core_hours": 18.06, "card_hours": 0.1}, "searches, and other runs": {"core_hours": 331.53, "card_hours": 0.14}}}